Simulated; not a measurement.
{"formula": "BaMgSiO4", "space_group": "P6_3", "property": "surface energy and band edges", "of": {"face": "(0 0 0 1)", "terminations": ["3 Mg, with 3 O at 0.17 Å beneath it as cut", "2 Ba, with BaO3 at 0.20 Å beneath it as cut"]}, "method": {"name": "r²SCAN on a slab", "program": "dft"}, "notes": ["The cut breaks 12.5 Ba–O (2.77 to 3.11 Å) and 4.2 Mg–O (1.92 Å) bonds per nm², for the two new faces together.", "The slab's two sides differ, so its energy and stress are their means, and any pair of numbers is in the order of the terminations.", "The slab is bare and stoichiometric. A learned potential (PET-OMat) chose its cut.", "The remaining notes are on the crystal's structure and ground state.", "The gap in r²SCAN is typically 20 to 30% too narrow, by our tests."], "caution": "Some of these results are doubtful; see the notes after them.", "structure": {"cell": {"a": 9.128, "c": 8.757}, "sites": [["Ba", "2a", 0, 0, 0], ["Ba", "2b", "1/3", "2/3", 0.0172], ["Ba", "2b", "1/3", "2/3", 0.5247], ["Mg", "6c", 0.0124, 0.3317, 0.2132], ["Si", "6c", 0.0116, 0.3398, 0.8179], ["O", "6c", 0.0619, 0.3498, 0.9982], ["O", "6c", 0.0908, 0.236, 0.7326], ["O", "6c", 0.0939, 0.5343, 0.7568], ["O", "6c", 0.194, 0.7632, 0.3005]], "relaxed_in": "r²SCAN", "starting_structure": "a calculated one from the Materials Project", "slab": {"atoms": 126, "thickness_A": 26.3, "surface_cell": {"a": 9.13, "b": 9.13, "gamma": 120.0}}}, "values": {"mean_surface_energy_J_per_m2": null, "ionisation_energy_eV": null, "electron_affinity_eV": null}, "ground_state": {"method": "r²SCAN", "program": "dft", "energy_above_hull_meV_per_atom": 22, "magnetic_order": "none"}, "notes_on_the_results": {"notes": ["Those differ slightly, which adds to the error of any difference between the runs, and can by itself fail a check.", "As cut, the slab has an electric field inside, from a polar cut or from charge that passes between its sides, and it wasn't relaxed. Another termination of this face needn't have one. Such a field tilts a slab's levels, and makes its energy depend on its thickness. So its figures are unreliable, and none is given as a value."], "on_the_method": {"known_error": "None applies, since it gives no value."}}, "run_times": {"this_property": ["The learned potential PET-OMat, first guess at the structure, which DFT may not use (42 atoms): 13 s on 4 vCPUs (AMD EPYC).", "The learned potential PET-OMat, screening and relaxations of candidate slabs, 6 runs: from 2.2 min (at most 128 atoms, 1 face) to 9.5 min (at most 128 atoms, 7 faces) on 16 vCPUs, summing to 31 min.", "r²SCAN single point, 2 runs (126 atoms, cell with vacuum): 5.7 min (9 k-points) and 9.6 min (36 k-points) on 16 vCPUs (Intel Xeon).", "r²SCAN single point, 5 runs (42 atoms): from 31 s (24 k-points) to 59 s (30 k-points) on 4 vCPUs (Intel Xeon), summing to 3.7 min.", "r²SCAN single point, 15 runs: from 44 s (126 atoms, 9 k-points, cell with vacuum) to 24 min (210 atoms, 25 k-points, cell with vacuum) on 16 vCPUs, summing to 91 min.", "r²SCAN relaxation in a fixed cell, 4 runs (4 k-points, cell with vacuum): from 25 s (84 atoms, 7 steps) to 5.0 min (210 atoms, 8 steps) on 16 vCPUs, summing to 7.8 min.", "r²SCAN single point with band energies, 2 runs (bands at 14 k-points, cell with vacuum): 1.8 min (126 atoms, 9 k-points) and 5.3 min (210 atoms, 6 k-points) on 16 vCPUs (AMD EPYC).", "r²SCAN single point with band energies, 2 runs (42 atoms, bands at 1 k-point): 15 s (12 k-points) and 57 s (3×3×3 k-mesh) on 4 vCPUs (Intel Xeon).", "HSE06 single point with band energies (42 atoms, 12 k-points, bands at 1 k-point): 2.0 min on 16 vCPUs (Intel Xeon).", "Together these used 41 vCPU-hours.", "These runs were for 7 cuts of its faces together."]}}